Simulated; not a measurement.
{"formula": "SrCaCuGe2Si", "space_group": "Fmmm", "property": "plasma frequency and Fermi velocity", "method": {"name": "r²SCAN", "program": "The DFT code and BoltzTraP2 26.3.1", "known_error": "In our tests on 28 metals, its plasma frequencies missed the measured ones by 13% in the median and were mostly too high, most of all in the magnets Fe and FeSn, at 1.7 and 2.6 times the measured."}, "notes": ["BoltzTraP2 interpolated the bands from 942 irreducible k-points. The sums over the Fermi surface are at 300 K, without spin–orbit coupling. The plasma frequency is Drude's, unscreened. All electrons are taken to have one mean free path λ, which isn't calculated. Correlations that make electrons heavier are left out."], "values": {"plasma_frequency_eV": 1.96, "rms_fermi_velocity_1e5_m_per_s": 4.6, "resistivity_times_mean_free_path_1e-16_ohm_m2": 60.7, "lowest_plasma_frequency_eV": 1.47, "highest_plasma_frequency_eV": 2.33, "resistivity_times_mean_free_path_along_best_axis_1e-16_ohm_m2": 42.9, "resistivity_times_mean_free_path_along_worst_axis_1e-16_ohm_m2": 114}, "structure": {"cell": {"a": 8.277, "b": 9.022, "c": 14.295}, "sites": [["Sr", "8h", 0, 0.2472, 0], ["Ca", "8f", 0.25, 0.25, 0.25], ["Cu", "8i", 0, 0, 0.3293], ["Ge", "16n", 0.2473, 0, 0.4121], ["Si", "8i", 0, 0, 0.1717]], "relaxed_in": "r²SCAN", "starting_structure": "a calculated one from the Open Quantum Materials Database"}, "ground_state": {"method": "r²SCAN", "program": "dft", "energy_above_hull_meV_per_atom": 8, "magnetic_order": "none"}, "notes_on_the_results": {"notes": ["The plasma frequency is 2.33 eV along c, 2.00 along a and 1.47 along b, with a root mean square of 1.96. On their own k-mesh, these sums have 0.16 states per eV and atom at the Fermi level.", "The resistivity times λ is 42.9 × 10⁻¹⁶ Ω m² along c, 57.6 along a and 114 along b, with a harmonic mean of 60.7."]}, "run_times": {"this_property": ["r²SCAN single point with band energies, 7 runs (12 atoms, 189 k-points): from 12 s (bands at 62 k-points) to 43 s (bands at 942 k-points) on 16 vCPUs (AMD EPYC), summing to 3.5 min.", "BoltzTraP2, band interpolation and Boltzmann transport, 4 runs (12 atoms): from 3 s (5 bands, 62 irreducible k-points) to 7 s (6 bands, 942 irreducible k-points) on 4 vCPUs (AMD EPYC), summing to 16 s.", "Together these used 57 vCPU-minutes."]}}